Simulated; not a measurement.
{"formula": "La5Sn3I", "space_group": "P6_3/mcm", "property": "optical response and colour of a metal", "method": {"name": "r²SCAN", "program": "dft", "known_error": "In our tests on 21 metals, its reflectance near 633 nm missed the measured one by 4 percentage points in the median, but by 19 to 28 in copper, TiN and AuAl₂, and in an earlier test by 38 in VN."}, "notes": ["The spectrum is that of independent particles, without local fields or spin–orbit coupling. The free electrons' damping isn't calculated, but taken as 0.1 eV. The transitions between bands are smeared by 0.1 eV, and their lifetimes, which would smooth peaks and dips, are left out.", "A reflectance is a flat surface's at normal incidence, and the colour is that of its mirror reflection in daylight. They and ε are means over polarisations. The film is free-standing and has that mean ε, and the sunlight is AM1.5G. The sphere is far smaller than the wavelength, and a value for a range is a mean over photon energy. The dip is the lowest clear local minimum from 390 to 750 nm, and its place is only rough.", "These are the figures of the magnetic order that is given, and can change much with that order. The plasma energy and colour can be far off if the moments are false. r²SCAN misplaces the f levels of La, so the transitions from or to them are unreliable.", "The lowest plasmon is taken as the first energy at which ε₁ rises through zero with an ε₂ under 2, or under 5 if that zero is sharp. The strongest peak of energy loss can lie far higher. Over 8 eV ε₁ often grazes zero, so the plasmon can be many eV wide, and another zero could have counted. Its energy hasn't been tested against measurement.", "The remaining notes are on the crystal's structure and ground state.", "r²SCAN can give a metal moments that are too large, or that the real one lacks, and can choose the wrong order."], "caution": "The crystal's structure or ground state is in some doubt; see the notes after the results.", "structure": {"cell": {"a": 9.794, "c": 7.164}, "sites": [["La", "4d", "1/3", "2/3", 0], ["La", "6g", 0.278, 0, 0.25], ["Sn", "6g", 0.6151, 0, 0.25], ["I", "2b", 0, 0, 0]], "relaxed_in": "r²SCAN", "starting_structure": "a measured one from the Crystallography Open Database"}, "values": {"unscreened_plasma_energy_of_free_electrons_eV": 1.39, "least_unscreened_plasma_energy_over_polarisations_eV": 1.12, "polarisation_of_plasmon_and_onset": "along c", "lowest_plasmon_eV": 8.18, "interband_onset_eV": null, "reflectance_percent": {"450 nm": 43, "550 nm": 46, "633 nm": 44, "650 nm": 43}, "permittivity_at_633_nm": {"ε1": 7.2, "ε2": 15}, "dip_in_reflectance": {"wavelength_nm": 690, "reflectance_percent": 43}, "interband_ε2": {"0.5 eV": 19, "0.75 eV": 20, "1 eV": 25, "1.25 eV": 20, "1.5 eV": 17, "2 eV": 15, "3 eV": 10, "5 eV": 7.5}, "colour_CIELAB": {"L*": 73, "a*": -4, "b*": 3, "C*": 5}, "sunlight_absorbed_by_an_opaque_piece_percent": 54, "daylight_through_a_10_nm_film_percent": 28, "width_of_hyperbolic_range_eV": 0.0, "absorption_of_a_small_sphere_in_water_um2_per_um3": {"400 to 700 nm": 16, "700 to 1350 nm": 5.8}, "mean_interband_ε2_from_800_to_2500_nm": 21}, "ground_state": {"method": "r²SCAN", "program": "dft", "energy_above_hull_meV_per_atom": 0, "magnetic_order": "ferromagnetic"}, "notes_on_the_results": {"notes": ["The free electrons' plasma energy is 1.39 eV (1.1 across c and 1.8 along c). The plasmon is given for light polarised along c, where the crystal conducts best. That polarisation's ε₁ first rises through zero at 0.38 eV, but with an ε₂ of 32 that is too damped to count as a plasmon. The lowest zero that is sharp, or has little loss, is the plasmon at 8.18 eV.", "Up to 8 eV, the mean ε₂ of the transitions between bands has local peaks of 25 at 1.0 eV and 12 at 4.0 eV. For light polarised along c, the ε₂ of the transitions between bands is already over 1 at 0.3 eV, the lowest energy that is looked at, so no onset is given. A clear window, in which it stays under 1 just above the plasmon, is looked for only where the plasmon lies under 5 eV.", "At 633 nm, depending on the polarisation, it reflects 45% across c and 41% along c, a contrast of 5 points by the unrounded values.", "The absorption of a small sphere of it in water has no strong, clear peak between 0.5 and 5 eV, but rises to 70 μm² per μm³ by 5 eV. The sphere's plasmon needs ε₁ near −3.5 and a small ε₂.", "From 0.3 eV, the lowest energy that is looked at, to 0.38 eV, ε₁ is negative for one polarisation and positive for another. But to count as hyperbolic it has to be larger in size than ε₂ in both, and no such range is 0.05 eV wide. Within that stretch it comes nearest at 0.32 eV, where ε is 5.8 + 27i across c and −7.8 + 39i along c.", "The remaining notes are on the crystal's structure and ground state.", "Its volume ends 5% larger than in the measured structure from which it began, which is beyond the usual error."]}, "run_times": {"this_property": ["r²SCAN single point with independent-particle optics (18 atoms, 175 k-points, 278 empty bands, spin-polarised): 2.2 h on 16 vCPUs (AMD EPYC)."]}}